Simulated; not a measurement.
{"film": "amorphous Ga–Zn oxide (Ga:Zn = 1:5)", "defect": "one added H", "method": "Plane-wave PAW DFT in VASP 6.6.1, with the potentials In_d, Ga_d_GW, Zn, O and H, at 450 eV, in a periodic amorphous cell of about 72 metal atoms, made self-consistent at the one k-point (¼, ¼, ¼). Each run begins with a rough one in PBEsol, which in a charged cell gives a BRMIX warning, as it starts from neutral atoms. Every run is a single point at a structure that r²SCAN relaxed in our DFT code, in a cell that a learned potential had quenched. A defect's structure is a minimum from a search about one site. It needn't be the lowest there, nor its charge the stable one. The cell has one defect for about 100 O, and a uniform background cancels any charge. Its O are matched to the perfect film's by the least movement, which also names any vacant site, and a distance from the defect is from the nearest of that site and its H. r²SCAN and LAK are meta-GGAs, and HSE06 is a screened hybrid. A quadrupole coupling, as NMR sees it, is C_Q = eQV_zz/h, where V_zz is the largest principal value in size of the electric field gradient at the nucleus, with the atoms at rest and no spin. η is that tensor's asymmetry, from 0 to 1, and near 1 the sign of C_Q means little. Q is 2.85783 for ²H, −25.58 for ¹⁷O, 772 for ¹¹⁵In, 107 for ⁷¹Ga and 122 for ⁶⁷Zn, in mb (Pyykkö, Mol. Phys. 116, 1328, 2018), the last good to 8%. The cores are frozen, so their polarisation is left out. The atoms described are any H, any hydroxyl's O, the nearest metal to any H on metal and, where electrons are trapped, the nearby metal or pair of metals whose spheres gain most s electrons in r²SCAN. Beside an H, those must also match the metals that hold the electrons in our DFT code. If that leaves no O or no metal, the most changed one is added, which is that within 4 Å whose 1s level the defect moves most, up or down. In, Ga and Zn count as bonded to O within 2.65, 2.35 and 2.5 Å, and to H within 2.45, 2.2 and 2.25, and H to O within 1.3.", "film's_making": "The film is modelled by 7 cubic, periodic and stoichiometric cells of 150 atoms, with no surface and no hydrogen of their own. A learned potential cooled each from a melt, at 30 K/ps from 1,900 to 700 K, at no pressure. Most compositions were cooled more slowly, but those like this one then tend to crystallise. 1 more of this film's cells was dropped for beginning to crystallise. r²SCAN relaxed the cells to zero pressure, though a cube keeps a shear stress of about 1 GPa, and aged them: it put a vacancy (neutral, and +2) or a proton at each O, or a hydride beside each metal atom, relaxed, undid that and relaxed again, and kept any form that was over 0.04 eV lower with no O–O or metal–metal bond. A wider search can still find lower ones. A sputtered or ALD film isn't made so, and its structure may differ.", "known_errors": "Against PySCF's r²SCAN with all electrons in 11 small molecules, the gradients at In, Ga and Zn were on average 10 to 12% too small with the usual potentials, and 2 to 4% with semicore ones, which free the next s and p shells. With either they were about 4% too small at O, and 3% too large at H. In four cells of amorphous InGaZnO₄, semicore potentials raised In's by 10%, Ga's by 9% and Zn's by 4%. No value here is corrected for that. In five defects' cells with the usual potentials, a cutoff of 600 eV or four k-points moved an element's in r²SCAN by under 1% on average. No larger cell was tried, and no second code has repeated a film.", "lab_check": "Against seven measured couplings of Zn, Ga and O in crystalline oxides and hydroxides, r²SCAN's median miss was 20%, which misses our bar of 15%, LAK's 20% and HSE06's 18%. r²SCAN's were 20 to 26% too small at three Ga, 43% at the one Zn, and up to 17% too large at three O. With semicore potentials, which we tried afterwards, its median miss was 18%. We found none at In or H, or in a film.", "series": "Quadrupole couplings: added H atoms in amorphous Ga–Zn oxide (Ga:Zn = 1:5)", "cell": {"name": "cell 5, site 117", "atoms_with_no_defect": "Ga12 Zn60 O78", "side_Å": 12.34, "film's_density_g/cm³": 5.27}, "charge": "+1", "hydrogen_is": "a hydroxyl", "atoms_within_4_Å_of_the_defect_or_described_below,_by_their_numbers_in_this_cell,_xyz_in_Å": "H 150: 0.00 0.00 0.00; O 141: -0.67 -0.26 -0.65; O 107: 1.67 0.93 0.17; Zn 67: 1.43 0.50 -1.67; Zn 30: -2.19 0.68 0.19; O 104: -1.03 1.41 1.60; Zn 56: -0.21 -2.08 -1.30; Zn 60: 2.12 -0.55 1.35; Zn 66: 0.46 2.40 0.80; O 72: 1.70 -1.64 -1.77; O 123: 0.77 -0.82 2.76; Zn 23: -1.08 -0.07 2.86; O 117: 0.38 -3.15 0.30; Zn 19: 0.10 -2.59 2.09; O 91: 0.44 0.99 -3.19; O 109: -1.87 -1.84 2.36; O 149: -3.47 -0.83 0.08; Zn 58: -2.63 -2.53 0.61; O 94: -1.99 -2.78 -1.44; Zn 35: -1.30 0.39 -3.47; Zn 44: 2.27 -3.03 -0.45; O 81: -3.15 2.25 -0.30; O 138: 3.02 -2.24 1.11; Zn 24: 3.34 1.86 0.86", "nuclei": [{"nucleus": "²H of atom 150", "is": "a hydroxyl's H", "neighbours_(and_how_many_O_each_metal_has)": "nearest O at 0.971 and 1.92 Å; its O has Zn at 1.97 Å (4 O), Zn at 1.98 Å (4 O), Zn at 2.46 Å (5 O)", "C_Q_MHz": {"r²SCAN": 0.275, "LAK": 0.274, "HSE06": 0.277}, "η": {"r²SCAN": 0.06, "LAK": 0.06, "HSE06": 0.06}}, {"nucleus": "¹⁷O of atom 141", "is": "a hydroxyl's O", "neighbours_(and_how_many_O_each_metal_has)": "Zn at 1.97 Å (4 O), Zn at 1.98 Å (4 O), Zn at 2.46 Å (5 O); H at 0.971 Å", "from_the_defect_Å": 0.97, "in_the_perfect_film": "Zn at 1.91 Å (4 O), Zn at 1.92 Å (4 O), Zn at 2.06 Å (4 O), Zn at 2.08 Å (5 O)", "moved_from_there_Å": 0.54, "in_the_perfect_film_in_r²SCAN": {"C_Q_MHz": -2.22, "η": 0.81}, "C_Q_MHz": {"r²SCAN": -5.9, "LAK": -6.24, "HSE06": -5.98}, "η": {"r²SCAN": 0.82, "LAK": 0.72, "HSE06": 0.83}}, {"nucleus": "⁶⁷Zn of atom 67", "is": "the most changed metal within 4 Å", "neighbours": "O at 1.87, 1.91, 2.07, 2.15 and 2.46 Å; nearest metal Ga at 2.72 Å", "from_the_defect_Å": 2.26, "in_the_perfect_film": "O at 1.91, 1.93, 2.08, 2.16 and 2.27 Å; nearest metal Ga at 2.79 Å", "moved_from_there_Å": 0.2, "in_the_perfect_film_in_r²SCAN": {"C_Q_MHz": -27.6, "η": 0.66}, "C_Q_MHz": {"r²SCAN": -29.8, "LAK": -30.1, "HSE06": -31.2}, "η": {"r²SCAN": 0.58, "LAK": 0.59, "HSE06": 0.55}}], "other_atoms_within_4_Å": {"columns": "the atom (and its neighbours), its distance from the defect in Å, C_Q in MHz in the perfect film in r²SCAN, the same here in r²SCAN, LAK and HSE06, and η here in r²SCAN", "rows": ["O 107 (Zn4) 1.92 -2.56 -2.25 -2.25 -2.29 0.61", "Zn 30 (4 O) 2.30 19.8 27.7 28.2 28.1 0.32", "O 104 (Zn4) 2.37 3.30 2.86 2.71 2.94 0.81", "Zn 56 (4 O) 2.46 32.0 -20.5 -20.8 -21.7 0.95", "Zn 60 (4 O) 2.57 29.1 26.0 26.4 26.4 0.58", "Zn 66 (4 O) 2.57 31.9 31.7 32.3 31.9 0.24", "O 72 (GaZn3) 2.95 4.04 3.97 3.73 4.13 0.79", "O 123 (GaZn3) 2.98 2.80 2.83 2.65 2.95 0.59", "Zn 23 (4 O) 3.06 16.4 15.8 16.1 16.2 0.84", "O 117 (Zn4) 3.19 2.95 2.85 2.76 2.92 0.71", "Zn 19 (4 O) 3.33 23.9 23.8 24.2 24.4 0.66", "O 91 (Zn3) 3.37 2.77 4.44 4.02 4.66 0.40", "O 109 (GaZn3) 3.53 3.42 3.43 3.27 3.52 0.87", "O 149 (GaZn3) 3.56 -2.91 -2.47 -2.33 -2.61 0.97", "Zn 58 (4 O) 3.70 21.7 20.5 21.0 20.8 0.87", "O 94 (Zn4) 3.71 1.60 -1.56 -1.50 -1.60 0.94", "Zn 35 (4 O) 3.73 26.3 30.1 30.4 -31.5 0.98", "Zn 44 (4 O) 3.82 22.5 20.2 20.5 20.6 0.74", "O 81 (GaZn2) 3.88 3.77 3.77 3.40 3.97 0.82", "O 138 (GaZn2) 3.92 3.37 3.30 2.97 3.48 0.69", "Zn 24 (4 O) 3.92 24.2 26.3 26.7 26.6 0.76"]}, "run_times": ["r²SCAN ground state, with core levels and field gradients, in VASP, 2 runs (150 to 151 atoms): 395 to 434 s each on 16 vCPUs (AMD EPYC).", "LAK ground state, with core levels and field gradients, in VASP (151 atoms): 291 s on 16 vCPUs (Intel Xeon).", "HSE06 ground state, with core levels and field gradients, in VASP (151 atoms): 2,915 s on 16 vCPUs (AMD EPYC)."]}